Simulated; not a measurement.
{"formula": "Si2ON2", "space_group": "Cmc2_1", "property": "point defect", "of": {"defect": "interstitial W"}, "method": {"name": "r²SCAN supercell at one k-point, searched from several starting structures in PBEsol, corrected for its size, and set against HSE06's band edges", "program": "VASP 6.6.1, with our DFT code for the band edges and the permittivity, and pydefect 0.10.1 for the correction", "known_error": "Twenty-nine levels of Ti to Cu, nearly all in tetrahedral semiconductors, were 0.2 eV from measured ones on average, but both in gaps of over 3.5 eV were 0.8 too high; formation energies were 0.5 eV off for Schottky and Frenkel pairs, nearly all in halides, and a like calculation of neutral oxygen vacancies was 0.8 eV off; those tests had no 4d or 5d guest."}, "notes": ["Charges from +6 to −4 were calculated, in a supercell of 80 atoms whose images lie 10.5 Å apart. There, at one mean-value k-point, away from Γ, VASP relaxed 60 defect structures with PBEsol, and then, with r²SCAN, the best at each charge that the defect held. A relaxation stops, often at its first step in the second functional, once it is predicted to gain under 4 meV more in the first or 8 meV in the second, and that gain is counted. One that runs out of steps may have up to 50 meV left. The size correction (after Kumagai and Oba) uses a static permittivity of 5.3 to 6.4 by axis.", "Each charge's spin was chosen at a k-point that splits degenerate levels, and in PBEsol unless another came close there, so a higher one may be the true one. Only its likeliest places were calculated, so a lower one may have been missed. Only the nearest neighbours are listed, so longer bonds may be left out.", "Spin–orbit coupling is left out, though it is strong in the 5d shell of W, so any level or spin that involves that shell is less sure.", "The remaining notes are on the crystal's structure and ground state.", "The gap in r²SCAN is typically 20 to 30% too narrow, by our tests."], "caution": "Some of these results are doubtful; see the notes after them.", "values": {"stable_charges": null, "transition_levels": null, "formation_energy_with_fermi_level_at_valence_band_top_eV": null, "formation_energy_with_fermi_level_in_mid_gap_eV": null}, "structure": {"cell": {"a": 8.885, "b": 5.501, "c": 4.856}, "sites": [["Si", "8b", 0.1768, 0.1506, 0], ["O", "4a", 0, 0.2108, 0.0513], ["N", "8b", 0.2183, 0.1241, 0.6552]], "relaxed_in": "r²SCAN", "starting_structure": "a measured one from the Crystallography Open Database"}, "ground_state": {"method": "r²SCAN", "program": "our DFT code", "energy_above_hull_meV_per_atom": 0, "magnetic_order": "none"}, "notes_on_the_results": {"notes": ["The band edges are HSE06's, by our DFT code, 6.6 eV apart. Aligned by the mean electrostatic potential, HSE06's valence-band top lies 0.71 eV below r²SCAN's, and its conduction-band bottom 0.27 eV above r²SCAN's, whose gap is 5.63 eV with the supercell's settings. Unless it is said below, a deep level stays put while those edges move, so its depth changes by that edge's shift.", "The defect's levels aren't settled, since at a charge of +6 a run didn't finish or didn't settle.", "The study goes on without counting those runs of the defect, so none of the numbers below is settled. That leaves no calculated state at a charge of +6, though one there may be stable. It may lie far lower, so any formation energy below may be far too high, and any charge beyond those that were calculated is a guess. As the Fermi level rises through the gap, the defect's charge goes from +3 to +2, then +1, then 0, then −2, then −3, then −4. (+3/+2) lies 1.34 eV above the valence-band top and 5.27 eV below the conduction-band bottom. (+2/+1) lies 3.26 eV above the valence-band top and 3.35 eV below the conduction-band bottom. (+1/0) lies 3.82 eV above the valence-band top and 2.79 eV below the conduction-band bottom. (0/−2) lies 4.30 eV above the valence-band top and 2.31 eV below the conduction-band bottom. It takes more than one electron at once, but there the charge −1 lies 0.00 eV higher, so near that a negative U isn't shown. (−2/−3) lies 5.59 eV above the valence-band top and 1.02 eV below the conduction-band bottom. (−3/−4) lies 6.59 eV above the valence-band top and 0.01 eV below the conduction-band bottom.", "At a charge of +3, with one unpaired electron and 92% of the atoms' spin on one W, it has 2 O at 2.05 to 2.12 Å and 4 N at 2.33 to 2.46 Å. At a charge of +2, with two unpaired electrons and 92% of the atoms' spin on one W, it has 2 O at 2.20 Å and 4 N at 2.36 to 2.51 Å. At a charge of +1, with one unpaired electron and 92% of the atoms' spin on one W, it has 2 O at 2.19 to 2.26 Å, 3 N at 2.32 to 2.47 Å and 1 Si at 2.59 Å. At a charge of 0, it has 1 O at 2.15 Å and 4 N at 2.28 to 2.65 Å. At a charge of −2, it has 2 N at 2.18 Å and 2 Si at 2.36 Å, and one O atom has moved 1.1 Å away from it.", "Formation energy, not settled: 8.28 eV with the Fermi level in mid-gap (0.38 eV at the valence-band top and 3.14 eV at the conduction-band bottom), under the conditions of growth that favour the defect most, with a chemical potential, counted from the element at 0 K, of 0.00 eV for W, in equilibrium with elemental W.", "At a charge of +2 the defect can capture an electron from the conduction-band bottom, which frees 3.35 eV. Its luminescence isn't settled, since its levels aren't, so these numbers are only for information. The atoms then move, by 4.3 amu^½ Å in mass-weighted distance, and give 0.77 eV to phonons, so the emission peaks at 2.58 eV. Of that relaxation, 0.26 eV is the correction for the cell's size, mostly for the ions' polarisation beyond it. The motion and its forces are only those within the cell. By the forces that set off that motion, the phonons' mean energy is 66 meV, and so the Huang–Rhys factor is 12. That makes the band 0.53 eV wide at half its height in the cold, and 0.57 eV at 300 K. The two states' parabolas cross 2.2 eV up, which is the classical barrier to capture without light. Any error in HSE06's gap passes into these energies.", "Where W has a partly filled d or f shell, its levels are less sure, since r²SCAN misplaces such a shell. That near the conduction-band bottom, and at so high a charge, (−3/−4) may not lie in the gap at all, given the error of the correction for the cell's size.", "No functional gave this defect settled charges or levels, so there are none to compare. The defect wasn't calculated in DD-RSH-CAM."]}, "run_times": {"this_property": ["Our DFT code, r²SCAN single point (10 atoms, 72 k-points): 4 s on 4 vCPUs (AMD EPYC).", "Our DFT code, HSE06 single point with band energies (10 atoms, 60 k-points, bands at 2 k-points): 28 s on 16 vCPUs (AMD EPYC).", "Our DFT code, r²SCAN single point with band energies (10 atoms, 180 k-points, bands at 4 k-points): 5 s on 4 vCPUs (AMD EPYC).", "Our DFT code, r²SCAN DFPT Γ-point phonons, permittivity and Born charges with their ground state (10 atoms, 72 k-points, further k-points of its own for the field's response): 14 s on 16 vCPUs (AMD EPYC).", "pydefect, finite-size charge corrections, 65 runs: 1 to 3 s each on 4 vCPUs (AMD EPYC), summing to 2.5 min.", "Its runs, timed or not, include those on the perfect crystal, and any on an element, but not those behind its hull of competing phases."]}}